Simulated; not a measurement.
{"formula": "HfZr2As2", "space_group": "P4/mbm", "property": "plasma frequency and Fermi velocity", "method": {"name": "r²SCAN", "program": "The DFT code and BoltzTraP2 26.3.1", "known_error": "In our tests on 28 metals, its plasma frequencies missed the measured ones by 13% in the median and were mostly too high, most of all in the magnets Fe and FeSn, at 1.7 and 2.6 times the measured."}, "notes": ["BoltzTraP2 interpolated the bands from 700 irreducible k-points. The sums over the Fermi surface are at 300 K, without spin–orbit coupling. The plasma frequency is Drude's, unscreened. All electrons are taken to have one mean free path λ, which isn't calculated. Correlations that make electrons heavier are left out."], "values": {"plasma_frequency_eV": 2.49, "rms_fermi_velocity_1e5_m_per_s": 3.66, "resistivity_times_mean_free_path_1e-16_ohm_m2": 32.1, "lowest_plasma_frequency_eV": 2.45, "highest_plasma_frequency_eV": 2.59, "resistivity_times_mean_free_path_along_best_axis_1e-16_ohm_m2": 29.0, "resistivity_times_mean_free_path_along_worst_axis_1e-16_ohm_m2": 33.9}, "structure": {"cell": {"a": 7.222, "c": 3.673}, "sites": [["Hf", "2a", 0, 0, 0], ["Zr", "4h", 0.1567, 0.6567, 0.5], ["As", "4g", 0.355, 0.855, 0]], "relaxed_in": "r²SCAN", "starting_structure": "a calculated one from the Alexandria database"}, "ground_state": {"method": "r²SCAN", "program": "dft", "energy_above_hull_meV_per_atom": 42, "magnetic_order": "none"}, "notes_on_the_results": {"notes": ["The plasma frequency is 2.45 eV in the ab plane and 2.59 along c, with a root mean square of 2.49. On their own k-mesh, these sums have 0.34 states per eV and atom at the Fermi level.", "The resistivity times λ is 33.9 × 10⁻¹⁶ Ω m² in the ab plane and 29.0 along c, with a harmonic mean of 32.1."]}, "run_times": {"this_property": ["r²SCAN single point with band energies (10 atoms, 224 k-points, bands at 54 k-points): 17 s on 4 vCPUs (AMD EPYC).", "r²SCAN single point with band energies, 6 runs (10 atoms, 224 k-points): from 8 s (bands at 120 k-points) to 20 s (bands at 700 k-points) on 16 vCPUs (AMD EPYC), summing to 84 s.", "BoltzTraP2, band interpolation and Boltzmann transport, 4 runs (10 atoms, 6 bands): from 3 s (54 irreducible k-points) to 8 s (700 irreducible k-points) on 4 vCPUs (AMD EPYC), summing to 19 s.", "Together these used 25 vCPU-minutes."]}}